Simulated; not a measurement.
{"formula": "NiFe2O4", "space_group": "Imma", "property": "the elastic constants, and the bulk, shear and Young's moduli", "method": {"name": "small strains, starting from the crystal as relaxed in BLYP", "program": "our DFT code", "run_in": "BLYP", "as_run": ["Our DFT code strained the relaxed crystal, in BLYP."], "by_quantity": ["elastic constant C₁₁, elastic constant C₁₂, elastic constant C₁₃, elastic constant C₃₃, elastic constant C₄₄, elastic constant C₆₆: BLYP; in the model cell's axes, which needn't be the real crystal's"], "in_general": "The cell is strained slightly along each independent direction, its atoms are relaxed, and the elastic constants are read from the stresses, in the ground state's own method and magnetic order. The moduli are Hill's means for a dense polycrystal at 0 K. They say how a perfect crystal gives at first, and nothing of when it yields or breaks. Our DFT code, VASP or ABINIT gives the forces and stresses, and our own scripts fit the constants to them. Outside our DFT code they also relax the atoms, and they correct VASP's stress for its cutoff.", "caveats": ["The ground state's runs didn't search the filling of the open d or f shell, so a state of lower energy, perhaps with a gap, may have been missed.", "The real crystal is a cubic inverse spinel, with Ni and Fe mixed on the octahedral sites. This is an ordered model of it, in Imma, whose a and b axes lie at 45° to the cube's."]}, "notes": ["Our DFT code strained the relaxed crystal, in BLYP."], "values": {"bulk_modulus_in_GPa": 161, "shear_modulus_in_GPa": 62, "Young's_modulus_in_GPa": 166}, "structure": {"cell": {"a": 5.959, "b": 5.993, "c": 8.386}, "sites": [["Ni", "4a", 0, 0, 0], ["Fe", "4c", 0.25, 0.25, 0.25], ["Fe", "4e", 0, 0.25, 0.6235], ["O", "8h", 0, 0.011, 0.2484], ["O", "8i", 0.241, 0.25, 0.0081]], "relaxed_in": "BLYP", "starting_structure": "a calculated one from the Materials Project"}, "notes_on_the_results": {"notes": ["Elastic constants in GPa (atoms relaxed under strains of about 2%, x along a and y in the plane of a and b): C₁₁ = 249, C₁₂ = 101, C₁₃ = 121, C₂₂ = 260, C₂₃ = 134, C₃₃ = 230, C₄₄ = 69.1, C₅₅ = 69.5, C₆₆ = 49.9.", "A polycrystal, by Hill's mean: bulk modulus 161 GPa, shear modulus 62.3 GPa, Young's modulus 166 GPa, Poisson's ratio 0.33."]}, "run_times": {"this_calculation": ["Our DFT code, BLYP relaxation in a fixed cell for the elastic constants, 7 runs (14 atoms, 12×12×12 k-mesh, spin-polarised): from 75 s (3 steps) to 8.4 min (5 steps) on 16 vCPUs, summing to 38 min."]}}